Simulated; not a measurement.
{"formula": "ZnO2", "space_group": "Pa-3", "property": "surface energy and band edges", "of": {"face": "(1 1 0)", "termination": "O, with Zn2O2 at 0.61 Å beneath it as cut"}, "method": {"name": "r²SCAN on a slab, with HSE06 for the band edges that are marked so", "program": "dft", "known_error": "In our tests on ten faces, ionisation energies were on average 0.4 eV off in HSE06 and 0.8 in r²SCAN, and up to 1.1 and 1.7 too low (MgO), and seven faces' affinities 0.3 and 0.4 eV off on average, and up to 0.9 and 1.2; the surface energy is untested."}, "notes": ["The band edges are the crystal's own, and leave out the face's states in the gap.", "The cut breaks 23.8 Zn–O (2.10 Å) bonds per nm², for the two new faces together.", "The slab is bare and stoichiometric. A learned potential (PET-OMat) chose its cut and starting positions, from which r²SCAN relaxed it, with its middle held. A reconstruction may have been missed.", "The remaining notes are on the crystal's structure and ground state.", "The gap in r²SCAN is typically 20 to 30% too narrow, by our tests."], "caution": "The crystal's structure or ground state is in some doubt; see the notes after the results.", "values": {"surface_energy_J_per_m2": 1.47, "ionisation_energy_eV": 5.92, "electron_affinity_eV": 3.04, "ionisation_energy_hse06_eV": 6.78, "electron_affinity_hse06_eV": 2.31, "gap_at_face_eV": 2.0, "filled_surface_states_above_valence_top_eV": 0.18, "empty_surface_states_below_conduction_bottom_eV": 0.7, "tensile_surface_stress_averaged_over_directions_N_per_m": 1.8, "outer_atoms_move_out_from_slab_middle_A": {"O": 0.03}}, "structure": {"cell": {"a": 4.873}, "sites": [["Zn", "4a", 0, 0, 0], ["O", "8c", 0.4122, 0.4122, 0.4122]], "relaxed_in": "r²SCAN", "starting_structure": "a calculated one from the Materials Project", "slab": {"atoms": 60, "thickness_A": 17.2, "surface_cell": {"a": 4.87, "b": 6.89, "gamma": 90.0}}}, "ground_state": {"method": "r²SCAN", "program": "dft", "energy_above_hull_meV_per_atom": 213, "magnetic_order": "none"}, "notes_on_the_results": {"notes": ["The remaining notes are on the crystal's structure and ground state.", "Learned potentials relaxed some other structures of this formula and put them higher, and DFT didn't calculate them, so one may still be lower."]}, "run_times": {"this_property": ["The learned potential PET-OMat, first guess at the structure, which DFT may not use (12 atoms): 10 s on 4 vCPUs (Intel Xeon).", "The learned potential PET-OMat, screening and relaxations of candidate slabs, 3 runs (at most 128 atoms): from 85 s (1 face) to 6.1 min (9 faces) on 16 vCPUs (AMD EPYC), summing to 9.9 min.", "r²SCAN relaxation in a fixed cell, 8 runs (cell with vacuum): from 30 s (36 atoms, 16 k-points, 4 steps) to 7.4 min (96 atoms, 8 k-points, 5 steps) on 16 vCPUs (AMD EPYC), summing to 20 min.", "r²SCAN single point, 7 runs: from 3 s (12 atoms, 5×5×5 k-mesh) to 43 s (36 atoms, 25 k-points, cell with vacuum) on 4 vCPUs, summing to 2.6 min.", "r²SCAN single point, 9 runs (cell with vacuum): from 24 s (60 atoms, 15 k-points) to 2.7 min (96 atoms, 10 k-points) on 16 vCPUs, summing to 12 min.", "r²SCAN single point with band energies, 4 runs (cell with vacuum): from 1.7 min (60 atoms, 15 k-points, bands at 22 k-points) to 8.0 min (96 atoms, 10 k-points, bands at 22 k-points) on 16 vCPUs, summing to 19 min.", "r²SCAN single point with band energies, 2 runs (12 atoms, bands at 1 k-point): 2 s (5×5×5 k-mesh) and 2 s (54 k-points) on 4 vCPUs (AMD EPYC).", "HSE06 single point with band energies, 2 runs (12 atoms, 5×5×5 k-mesh): 24 s (bands at 1 k-point) and 30 s (bands at 2 k-points) on 16 vCPUs (AMD EPYC).", "HSE06 single point, 4 runs (cell with vacuum): from 1.8 min (36 atoms, 9 k-points) to 17 min (60 atoms, 6 k-points) on 16 vCPUs (AMD EPYC), summing to 32 min.", "Together these used 25 vCPU-hours.", "These runs were for 4 cuts of its faces together."]}}